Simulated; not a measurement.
{"formula": "TiIrP", "space_group": "Pnma", "property": "surface energy and work function", "of": {"face": "(2 1 0)", "termination": "P, with Ti at 0.16 Å beneath it as cut"}, "method": {"name": "r²SCAN on a slab", "program": "dft", "known_error": "In our r²SCAN tests, work functions were 0.2 eV too low on average and up to 0.7 (37 faces of 16 crystals), and five elements' mean surface energies within 21% of measurement; compounds' are untested."}, "notes": ["The surface stress is rough: in our test on one face of a metal, it went from 0.8 to 1.9 N/m with the mesh and the thickness.", "The slab is bare and stoichiometric. A learned potential (PET-OMat) chose its cut and starting positions, from which r²SCAN relaxed it. A reconstruction may have been missed, and no other thickness was tried.", "The values leave out spin–orbit coupling."], "values": {"surface_energy_J_per_m2": 1.67, "work_function_eV": 4.4, "tensile_surface_stress_averaged_over_directions_N_per_m": 2.9, "outer_atoms_move_out_from_slab_middle_A": {"P": 0.01}}, "structure": {"cell": {"a": 6.268, "b": 3.716, "c": 7.133}, "sites": [["Ti", "4c", 0.0265, 0.25, 0.1728], ["Ir", "4c", 0.1458, 0.25, 0.566], ["P", "4c", 0.2565, 0.25, 0.8769]], "relaxed_in": "r²SCAN", "starting_structure": "a calculated one, made by putting other elements into a structure from the Materials Project or the Crystallography Open Database and relaxing it with the learned potential PET-OMat", "slab": {"atoms": 60, "thickness_A": 12.0, "surface_cell": {"a": 7.13, "b": 9.72, "gamma": 90.0}}}, "ground_state": {"method": "r²SCAN", "program": "dft", "energy_above_hull_meV_per_atom": 0, "magnetic_order": "none"}, "notes_on_the_results": {"notes": ["The cut breaks 17.3 Ti–Ir (2.84 to 2.93 Å), 11.5 Ir–P (2.38 to 2.47 Å), 11.5 Ti–P (2.59 to 2.72 Å), 8.7 Ti–Ti (3.11 to 3.32 Å) and 2.9 Ir–Ir (2.77 Å) bonds per nm², for the two new faces together."]}, "run_times": {"this_property": ["The learned potential PET-OMat, first guess at the structure, which DFT may not use (12 atoms): 12 s on 4 vCPUs (AMD EPYC).", "The learned potential PET-OMat, screening and relaxations of candidate slabs, 3 runs (at most 112 atoms): from 42 s (1 face) to 3.5 min (13 faces) on 16 vCPUs, summing to 5.0 min.", "r²SCAN relaxation in a fixed cell, 4 runs (cell with vacuum): from 38 s (24 atoms, 60 k-points, 5 steps) to 2.0 min (60 atoms, 24 k-points, 6 steps) on 16 vCPUs, summing to 4.7 min.", "r²SCAN single point, 7 runs: from 21 s (12 atoms, 1,350 k-points) to 2.7 min (60 atoms, 48 k-points, cell with vacuum) on 16 vCPUs (Intel Xeon), summing to 6.4 min.", "Together these used 4.3 vCPU-hours.", "These runs were for 4 cuts of its faces together."]}}